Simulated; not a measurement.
{"formula": "Sc2P3N7", "space_group": "P-42_1m", "property": "quasiparticle band gap", "method": {"name": "G₀W₀ from r²SCAN, without phonons or spin–orbit coupling", "program": "dft", "known_error": "In our tests on 44 semiconductors without heavy atoms, none an oxide, G₀W₀ from r²SCAN missed the measured band gap by 0.15 eV on average, and was more often too wide."}, "notes": ["Excitons absorb light below this gap: by some tens of meV in a covalent semiconductor, by up to several tenths of an eV in an oxide, and by 1 to 4 eV where molecular ions or separate groups, such as NO₂⁻ or VO₄³⁻, hold them.", "The DFT code gives the quasiparticle levels, and our own scripts extrapolate them in plane waves and k-points and interpolate them onto a denser mesh of k-points.", "Coordinates of k are in the reciprocal axes of the conventional cell."], "values": {"band_gap_eV": 4.75, "gap_type": "indirect", "valence_top_at": "A", "conduction_bottom_at": "Γ", "least_direct_gap_eV": 5.25, "least_direct_gap_at": "near k = (0.32, 0.32, 0.5)", "numerical_error_eV": 0.07, "quasiparticle_weight_at_valence_top": 0.79, "quasiparticle_weight_at_conduction_bottom": 0.78, "gap_between_the_same_states_in_r²SCAN_eV": 3.21, "gap_between_the_same_states_with_bare_exchange_eV": 13.2}, "structure": {"cell": {"a": 7.218, "c": 4.793}, "sites": [["Sc", "4e", 0.1567, 0.6567, 0.4794], ["P", "2a", 0, 0, 0], ["P", "4e", 0.3562, 0.8562, 0.0384], ["N", "2c", 0, 0.5, 0.8105], ["N", "4e", 0.359, 0.859, 0.7095], ["N", "8f", 0.0901, 0.1597, 0.801]], "relaxed_in": "r²SCAN", "starting_structure": "a guess, made by putting other elements into another crystal's structure, and relaxing or resizing it with learned potentials"}, "ground_state": {"method": "r²SCAN", "program": "dft", "energy_above_hull_meV_per_atom": 0, "band_gap_eV": 3.21, "magnetic_order": "none"}, "notes_on_the_results": {"notes": ["On 32 k-points, with the screening and the empty bands cut off at 100 eV, G₀W₀'s gap is an unconverged 4.45 eV. Extrapolating the mesh, from 8 and 32 points, changes that by 0.00 eV. Extrapolating the basis, by runs with harder PAW files and cutoffs of up to 260 eV on a coarser mesh, and by a remainder that is fitted to higher cutoffs in small cells, changes it by +0.31 eV. The numerical error is about ±0.07 eV, mostly from the basis."]}, "run_times": {"this_property": ["G₀W₀@r²SCAN quasiparticle energies with their ground state, 4 runs (24 atoms): from 12 s (2 k-points, 639 bands, 100 eV screening cutoff) to 53 s (8 k-points, 639 bands, 100 eV screening cutoff) on 4 vCPUs (Intel Xeon), summing to 2.1 min.", "G₀W₀@r²SCAN quasiparticle energies with their ground state, 2 runs (24 atoms): 33 s (32 k-points, 639 bands, 100 eV screening cutoff) and 54 s (2 k-points, 2,449 bands, 260 eV screening cutoff) on 16 vCPUs.", "r²SCAN single point with band energies (24 atoms, 48 k-points, bands at 3 k-points): 13 s on 4 vCPUs (Intel Xeon).", "Together these used 33 vCPU-minutes."]}}